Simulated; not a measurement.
{"formula": "KMn(SO4)2", "space_group": "C2/m", "property": "altermagnetism and spin splitting", "method": {"name": "r²SCAN+U (U = 1.7 eV on Mn)", "program": "dft", "known_error": "Its classing of a given order agreed with a second analysis for all 137 antiferromagnets in our tests, so it is as sure as the calculated order and structure."}, "notes": ["These values belong to the calculated collinear order, which may well not be the real one, and another order would have others.", "In the calculated order, spins are opposed in half of the Mn–Mn pairs at 4.93 Å and in all at 5.09 Å. The real crystal's pattern can be another.", "The remaining notes are on the crystal's structure and ground state.", "In our tests on oxides, the gap in r²SCAN with a U missed measured ones by 0.5 eV on average, and was about as often too wide as too narrow.", "r²SCAN+U can choose the wrong magnetic order, or give one to a crystal that really has none."], "values": {"is_altermagnet": false, "largest_spin_moment_within_a_sphere_μB": 3.45}, "structure": {"cell": {"a": 8.441, "b": 5.09, "c": 7.818, "beta": 92.22}, "sites": [["K", "2a", 0, 0, 0], ["Mn", "2c", 0, 0, 0.5], ["S", "4i", 0.3716, 0, 0.6982], ["O", "4i", 0.2492, 0, 0.5628], ["O", "4i", 0.3168, 0, 0.8714], ["O", "8j", 0.023, 0.2623, 0.3209]], "relaxed_in": "r²SCAN+U (U = 1.7 eV on Mn)", "starting_structure": "a calculated one, made by putting other elements into a structure from the Materials Project or the Crystallography Open Database and relaxing it with the learned potential PET-OMat"}, "ground_state": {"method": "r²SCAN+U", "program": "dft", "energy_above_hull_meV_per_atom": 0, "magnetic_order": "antiferromagnetic"}, "notes_on_the_results": {"notes": ["It isn't an altermagnet, since a translation takes one spin's atoms to the other's, which makes the two spins' bands the same at every k-point. None of the orders that were searched is one."]}}